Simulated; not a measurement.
{"formula": "Zn2V3O8", "space_group": "P6_3mc", "property": "relaxed structure and formation energy", "method": {"name": "r²SCAN+U (U = 1 eV on V)", "program": "dft", "known_error": "On oxides and halides with a U in our tests, it missed measured formation enthalpies by 0.03 eV per atom and volumes by 1% on average. Its competing phases and elements may have used one too. Put on one zero, their energies agreed within 0.13 meV per atom in nine of ten, but about one magnetic run in fifty ended in another state."}, "notes": ["A learned potential took the relaxation's first steps, and DFT finished it. No distortion of lower symmetry was looked for, except any that an order of spins or orbitals brings, so the crystal may be unstable against one.", "The hull is built from a list of measured and predicted phases of these elements, in the same method. Most of those were relaxed by a learned potential and then loosely by DFT, which in a few left the potential's cell as it was.", "The energies of the metals with a U, and of O₂, F₂ and Cl₂, each have a shift that is fitted to measured formation enthalpies.", "A label such as Zn1 counts that element's sites, in the structure's order.", "The formation energy is relative to hcp Zn, V's fitted energy and O₂'s fitted energy.", "In our tests on six oxides and oxyhalides of Ti or V with one d electron, the gap in r²SCAN with a U was 0.1 to 0.7 eV too narrow in three, but about 0.8 too wide in the three whose measured gaps are only 0.1 to 0.2 eV.", "r²SCAN+U can choose the wrong magnetic order, or give one to a crystal that really has none.", "A U can give moments to a compound with one d electron that really has none, as it does the metal SrVO₃, and VO₂, whose ions really pair."], "caution": "Some of these results are doubtful; see the notes after them.", "values": {"formation_energy_eV_per_atom": -2.209, "energy_above_hull_meV_per_atom": 35, "band_gap_eV": 0.87, "gap_is_direct": true, "least_direct_gap_eV": 0.87, "density_g_per_cm3": 4.99, "volume_Å3_per_atom": 10.54, "magnetic_order": "ferromagnetic", "kind_of_order_is_decided_in_this_method": false, "net_moment_μB_per_formula_unit": 3.0, "dimensions_of_bonding": 3, "is_polar": true, "nearest_neighbours_Å": {"V–O": 1.87, "Zn–O": 1.94}, "neighbours": {"Zn1": "4 O (3 at 1.94 and 1 at 1.96 Å) [ZnO₄ tetrahedron]", "Zn2": "6 O (3 at 2.05 and 3 at 2.14 Å) [ZnO₆ octahedron, angles 75 to 96°]", "V": "6 O at 1.87 to 2.02 Å [VO₆ octahedron, angles 82 to 99°]", "O1": "3 V at 1.93 Å", "O2": "1 Zn at 1.96 Å and 3 V at 2.02 Å", "O3": "2 V at 1.87 Å and 1 Zn at 2.05 Å", "O4": "2 Zn at 1.94 and 2.14 Å and 2 V at 1.98 Å"}, "shortest_distances_of_other_pairs_Å": {"V–V": 2.8, "Zn–V": 3.16, "Zn–Zn": 3.48}, "lowest_mixture_of_other_formulas": [{"formula": "Zn2V2O7", "space_group": "C2/c", "share_of_atoms": 0.564, "formation_energy_eV_per_atom": -2.153, "structure_is_from": "the Materials Project"}, {"formula": "ZnV2O4", "space_group": "I4_1/a", "share_of_atoms": 0.359, "formation_energy_eV_per_atom": -2.34, "structure_is_from": "the Materials Project"}, {"formula": "VO2", "space_group": "P2_1/c", "share_of_atoms": 0.077, "formation_energy_eV_per_atom": -2.465, "structure_is_from": "our own calculations"}], "energy_above_that_mixture_meV_per_atom": 35}, "structure": {"cell": {"a": 5.806, "c": 9.385}, "sites": [["Zn", "2b", "1/3", "2/3", 0], ["Zn", "2b", "1/3", "2/3", 0.3998], ["V", "6c", 0.161, 0.839, 0.6813], ["O", "2a", 0, 0, 0.0689], ["O", "2b", "1/3", "2/3", 0.791], ["O", "6c", 0.1632, 0.8368, 0.2792], ["O", "6c", 0.4832, 0.5168, 0.5624]], "relaxed_in": "r²SCAN+U (U = 1 eV on V)", "before_relaxation": {"source": "a calculated one from the Materials Project", "space_group": "P6_3mc", "cell": {"a": 5.913, "c": 9.541}, "sites": [["Zn", "2b", "1/3", "2/3", 0], ["Zn", "2b", "1/3", "2/3", 0.3968], ["V", "6c", 0.1621, 0.8379, 0.6798], ["O", "2a", 0, 0, 0.0694], ["O", "2b", "1/3", "2/3", 0.79], ["O", "6c", 0.1632, 0.8368, 0.2768], ["O", "6c", 0.4828, 0.5172, 0.5608]]}}, "notes_on_the_results": {"notes": ["Through its 4 O, Zn1 shares corners with 3 Zn (Zn–O–Zn 117°) and 9 V. Through its 6 O, Zn2 shares edges with 3 V, and corners with 3 Zn (Zn–O–Zn 117°) and 6 V. Through its 6 O, V shares edges with 1 Zn and 4 V, and corners with 5 Zn.", "Another structure of this formula, one from the Materials Project in space group P31c, lies 7 meV per atom below the crystal. That structure has a formation energy of −2.216 eV per atom and 10.6 Å³ per atom, and is listed with 26 atoms in its primitive cell. On its own mesh of k-points, that structure's gap is 1.1 eV in r²SCAN+U (a full calculation may find another magnetic order, and a gap that differs by about 1 eV).", "The magnetic order is undecided, since the lowest states are too close to rank with confidence.", "Occupations of the d shells' natural orbitals, out of 1 for each spin, with U = 1 eV on V: V, majority 0.95, 0.37, 0.33, 0.24, 0.22 and minority 0.31, 0.30, 0.19, 0.15, 0.12.", "The electrons with a U may settle in several states, and this is the lowest that a search found in this cell.", "The band gap is direct, at a point near k = (0.35, 0.29, 0). Both edges of the gap belong to the majority spin. Here k is in the reciprocal axes of the conventional cell."]}, "run_times": {"relaxation_and_ground_state": ["The learned potential PET-OMat, first guess at the structure, which DFT may not use (26 atoms): 12 s on 4 vCPUs (Intel Xeon).", "r²SCAN+U single point, 16 runs: from 11 s (26 atoms, 75 k-points, light settings) to 2.7 min (52 atoms, 98 k-points, spin-polarised) on 4 vCPUs, summing to 14 min.", "r²SCAN+U single point, 6 runs (spin-polarised, light settings): from 9 s (26 atoms, 75 k-points) to 55 s (52 atoms, 54 k-points) on 16 vCPUs, summing to 2.7 min.", "r²SCAN+U single point, 2 runs (52 atoms, 54 k-points, spin-polarised, light settings): 4 s each on one H100 GPU.", "r²SCAN+U search for the lowest filling of the orbitals, 2 runs (26 atoms, 18 k-points, spin-polarised, light settings): 32 s to 2.0 min each on 4 vCPUs (Intel Xeon 6975P-C).", "r²SCAN+U relaxation (26 atoms, 75 k-points, spin-polarised, 8 steps): 49 s on 4 vCPUs (Intel Xeon 6975P-C).", "r²SCAN+U single point with band energies, 3 runs (26 atoms, 196 k-points, spin-polarised): from 65 s (bands at 17 k-points) to 3.6 min (bands at 61 k-points) on 4 vCPUs, summing to 6.0 min.", "Together these used 2.3 vCPU-hours and 8 s of an H100."]}}